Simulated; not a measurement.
{"formula": "MgCrF5", "space_group": "C2/c", "property": "refractive index and optical absorption", "method": {"name": "r²SCAN+U by independent particles, moved to HSE06's gap, without excitons, local fields, phonons or spin–orbit coupling", "program": "dft", "known_error": "We have no test on magnets, and in our tests on 54 other crystals with direct gaps over 1.2 eV, it missed the refractive index measured below the gap by 3% on average."}, "notes": ["In a magnet one shift for all transitions is crude, and those within an ion's own shell, which colour many such crystals, are missing.", "The onsets share the error of HSE06's gap. In our tests on 44 magnetic insulators of 3d metals, HSE06 missed the measured gap, mostly an edge of absorption, by 0.7 eV on average, and was usually too wide.", "Coordinates of k are in the reciprocal axes of the conventional cell.", "The remaining notes are on the crystal's structure and ground state.", "In our tests on five chlorides and bromides, the gap in r²SCAN with a U was up to 1.5 eV too narrow. We have tested no fluoride, whose gap may be several eV too narrow.", "r²SCAN+U can choose the wrong magnetic order, or give one to a crystal that really has none."], "caution": "The crystal's structure or ground state is in some doubt; see the notes after the results.", "values": {"refractive_index_at_long_wavelengths": 1.48, "electronic_permittivity": 2.18, "refractive_index_at_589_nm": 1.49, "refractive_index_at_589_nm_by_polarisation": {"at 6° from c": 1.47, "nearly perpendicular to the bc plane": 1.49, "along b": 1.5}, "birefringence_at_long_wavelengths": 0.031, "birefringence_at_589_nm": 0.032, "abbe_number": 69, "onset_of_direct_absorption_at_1_per_μm_eV": 5.6, "onset_above_band_gap_eV": 0.76, "onset_of_direct_absorption_at_10_per_μm_eV": 8.36, "direct_absorption_at_589_nm_per_μm": 0, "efficiency_of_an_ideal_solar_cell_0.5_μm_thick_by_direct_absorption_percent": 0.0}, "structure": {"cell": {"a": 8.374, "b": 6.105, "c": 7.251, "beta": 115.75}, "sites": [["Mg", "4e", 0, 0.4708, 0.25], ["Cr", "4a", 0, 0, 0], ["F", "4e", 0, 0.1121, 0.25], ["F", "8f", 0.0219, 0.3035, 0.9576], ["F", "8f", 0.247, 0.0404, 0.6346]], "relaxed_in": "r²SCAN+U (U = 1 eV on Cr)", "starting_structure": "a calculated one from the Materials Project"}, "ground_state": {"method": "r²SCAN+U", "program": "dft", "energy_above_hull_meV_per_atom": 50, "magnetic_order": "ferromagnetic", "kind_of_order_is_decided_in_this_method": false}, "notes_on_the_results": {"notes": ["Every transition is moved up by 1.76 eV, which makes the least direct gap 4.84 eV, as in HSE06. That is also its band gap.", "The transition across r²SCAN+U's least direct gap, at the zone-boundary point k = (1, 0, 0), is forbidden or nearly so: its Kane energy 2|p|²/m is under 0.01 eV. No transition at that point up to 3.0 eV higher has a mean Kane energy of 1 eV.", "Direct absorption that is under 1 per μm, but can still matter in a thick piece, begins at the least direct gap of 4.84 eV.", "Some polarisation reaches 1 per μm at 5.56 eV, and at 6.67 eV all of them do, a spread of 1.10 eV. The first polarisation lies at 15° from c and the last along a, 52° apart.", "Up to 12 eV, the mean ε₂, smoothed, has peaks of 0.17 at 5.8 eV, 2.3 at 9.2 eV, 2.2 at 9.7 eV and 1.7 at 11.7 eV.", "The remaining notes are on the crystal's structure and ground state.", "Another structure of this formula, one built by analogy with a form of BaCrF₅, in space group P2_12_12_1, lies 7 meV per atom below the crystal.", "The magnetic order is undecided, since the lowest states are too close to rank with confidence.", "The gap depends on the order: in r²SCAN+U and on the same k-points, another state, with opposed spins and no net moment, has a gap that is 0.17 eV wider."]}, "run_times": {"this_property": ["HSE06 single point with band energies (14 atoms, 32 k-points, bands at 5 k-points, spin-polarised): 27 s on 16 vCPUs (AMD EPYC).", "r²SCAN+U single point with independent-particle optics, 2 runs (14 atoms, 240 k-points, spin-polarised): 29 s (1 k-point for the optics, 32 empty bands) and 6.1 min (49 empty bands) on 16 vCPUs (AMD EPYC).", "Together these used 1.9 vCPU-hours."]}}